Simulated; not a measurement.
{"material": "amorphous SiO₂/largely crystalline HfO₂ with an oxide layer of Tm, at 3.6×10¹⁴ cations/cm²", "family": "thinner and thicker dipole layers between amorphous silica and largely crystalline hafnia", "design": {"dopant": "Tm", "codopant": null, "share": 50, "cations": 4}, "added_cations_1e14_per_cm2": {"Tm": 3.63}, "method": "Learned potentials made this structure. NEP89 quenched the two films, and PET-MAD relaxed them, and then, with every mass set to 25 u, melted the middle of the stack at 5000 K, held it at 3200 K for 4.5 ps, cooled it to 1400 K in 9 ps and then to 100 K, and relaxed it. r²SCAN in our DFT code at 500 eV (PAW, Γ point, dipole correction) then relaxed it for up to 12 steps, towards 0.12 eV/Å. Atoms tagged 0 stayed where the potentials put them, and those tagged 2 moved as one body. The undoped stacks' and crystalline oxides' values were calculated beforehand in our DFT code, with the same PAW files. A threshold shift is the vacuum step of a blank, which is the same stack with a layer of HfO₂, less this stack's. The learned potential is poor for open 4f shells, so it melted Lu in place of Tm, and only the DFT relaxation tells the two apart. There Tm is trivalent, with its 4f electrons held in the core, so their levels are left out of the gap. The blank's layer has as many cations as this one. What HSE06 adds to the blank is taken from a blank with eight. No cell was tested for whether bonds still join the silica to the hafnia.", "check_against_measurements": "At this dose the method failed its check. With La, Al and Y, mean shifts from the blank were 0.165 V off, where predicting no shift gives 0.166, though the three came out in the measured order. From the stack with no layer, which wasn't the check's zero, they were 0.05 V off. The measured values were interpolated or scaled from other doses, and the other elements and quantities are unchecked at this one. No measured shift was compared for Tm.", "limits": "There is no silicon channel, gate metal or fixed charge, and the layer was put at the interface by hand. The potentials have no explicit long-range electrostatics. PET-MAD's energies favour large dipoles more than r²SCAN's do, so it probably exaggerates differences between layers. The slab's free faces can set its gap. The melt's height is fixed by an assumed volume for each oxide, which the added thickness mostly repeats.", "note": "This is one small glass. Its step scatters from glass to glass by 0.6 to 1.2 V, depending on the layer, so only the mean of many is a prediction. A state's shares are as our DFT code divides it among the atoms, and another division would give other shares.", "caution": "Some of these results are doubtful; see the notes after them.", "zero_of_the_shifts": "The blank only adds HfO₂ to HfO₂, which should shift nothing, yet its vacuum step lies 0.21 ± 0.05 V from that of the stack with no layer, for an unknown cause. So the zero of these shifts is unsure by about that much, and those from the blank were mostly more negative than the measured ones. This layer's mean shift is negative from the blank and positive from the stack with no layer, so the calculation doesn't show which way it moves a threshold.", "threshold_shift_of_all_cells_V": {"mean": -0.012, "standard_error": 0.068, "cells": 128, "mean_from_the_stack_with_no_layer": 0.201}, "r2SCAN": {"vacuum_step_hafnia_less_silica_eV": -0.87, "slab_gap_eV": 4.328, "highest_filled_state_shares": {"Si": 0.0, "O": 0.95, "Hf": 0.05, "Tm": 0.0}, "lowest_empty_state_shares": {"Si": 0.05, "O": 0.53, "Hf": 0.37, "Tm": 0.05}, "threshold_shift_V": -0.732, "largest_force_left_eV_per_angstrom": 0.097, "dopants": {"Tm": {"effective_coordination_number": 5.07, "oxygen_bond_angstrom": 2.22, "share_of_its_oxygens_on_Si": 0.35, "share_of_its_oxygens_on_Hf": 0.8}}, "Si_O_Si_bridges": 42, "oxygens_on_one_Si": 12, "O_O_bonds": 0}, "structure_from_the_learned_potentials": {"cell_angstrom": [10.5, 10.5, 28.0], "elements": "Si Si O O Si O O Si O Si Si Si O O O O Si Si O O O O Si O O O O O Si O Si O O O O O Si O Si O Si O O O O O O O O O Si O Si Si Si Si O Si O O O O O Si Si O O O O O O Si O O O O O O Hf O O O O O Hf O O Hf O Hf O O Hf O O O Hf Hf O Hf Hf O O Hf O O O O Hf Hf O Hf Hf Hf O O O O Hf O O O O O O O Hf O Hf Hf O O Hf O O O O Hf Hf Hf O Hf O O O Tm O O O O Tm Tm O Tm", "tags": "1001111011100101110100101010010110101001110001111110100011100001001110101122122121122222211111211212222112122221212111122211111121222121212111221111111111", "positions_angstrom": [[6.618, 4.577, 12.136], [10.06, 7.42, 6.406], [2.42, 7.739, 7.544], [3.748, 7.96, 9.781], [0.843, 7.843, 17.109], [0.862, 3.482, 9.643], [6.559, 4.311, 10.551], [6.4, 3.985, 6.952], [5.429, 9.693, 10.538], [8.864, 0.08, 13.514], [6.445, 1.594, 12.36], [7.18, 6.887, 6.1], [9.618, 8.591, 7.458], [0.217, 5.465, 11.42], [2.889, 2.609, 8.468], [0.58, 9.59, 10.072], [10.483, 3.959, 10.915], [7.901, 4.49, 9.643], [6.654, 5.325, 6.01], [0.137, 3.056, 12.265], [2.307, 5.9, 5.749], [6.117, 7.909, 5.369], [3.979, 5.415, 11.532], [0.992, 3.598, 6.943], [4.033, 4.591, 10.127], [8.722, 7.001, 5.54], [9.041, 8.043, 11.256], [6.251, 1.048, 8.516], [8.091, 9.01, 7.823], [5.078, 4.743, 12.65], [3.432, 8.661, 8.394], [9.675, 1.236, 14.331], [9.666, 10.403, 12.104], [0.709, 1.144, 8.39], [8.992, 3.558, 10.346], [4.889, 4.062, 7.522], [7.967, 6.903, 10.991], [2.571, 5.163, 8.223], [4.986, 8.916, 5.994], [0.858, 8.237, 12.348], [1.667, 0.178, 9.5], [2.384, 1.62, 13.349], [0.806, 8.001, 5.502], [0.138, 6.085, 7.167], [6.625, 2.439, 6.371], [4.196, 7.701, 17.014], [7.061, 1.156, 10.939], [6.556, 7.478, 10.459], [7.042, 3.13, 12.809], [8.476, 5.991, 9.771], [5.082, 8.076, 10.693], [2.778, 10.134, 8.387], [10.319, 9.059, 11.43], [1.266, 2.675, 8.277], [3.678, 4.028, 8.589], [6.469, 0.862, 6.891], [4.519, 6.966, 11.759], [3.322, 0.681, 12.396], [2.553, 0.632, 10.865], [7.447, 4.266, 8.152], [7.717, 10.283, 6.835], [4.834, 8.659, 7.6], [3.55, 8.438, 5.307], [6.603, 0.097, 9.807], [1.484, 5.181, 6.997], [7.299, 7.582, 7.585], [7.326, 0.82, 13.51], [7.798, 9.608, 9.305], [4.839, 1.481, 12.34], [5.354, 0.035, 5.967], [3.567, 9.807, 13.185], [2.321, 7.546, 5.93], [5.482, 9.382, 18.51], [2.524, 4.364, 19.0], [3.597, 4.3, 22.642], [6.043, 7.794, 22.689], [7.538, 0.727, 19.068], [6.362, 6.042, 20.877], [7.479, 0.794, 21.157], [3.928, 4.664, 16.726], [3.642, 6.039, 20.681], [7.596, 9.556, 17.014], [2.608, 7.772, 19.088], [8.896, 9.542, 20.68], [7.48, 4.294, 21.163], [8.85, 7.795, 22.638], [3.596, 0.795, 22.632], [2.231, 7.792, 21.159], [6.038, 0.79, 22.682], [0.993, 4.331, 16.628], [2.655, 0.728, 18.994], [10.138, 4.416, 18.135], [8.979, 9.579, 18.552], [1.961, 9.017, 16.833], [8.844, 0.796, 22.633], [1.774, 4.282, 14.662], [6.295, 7.737, 17.34], [10.144, 6.042, 22.266], [10.063, 0.613, 18.243], [2.231, 4.294, 21.163], [4.896, 9.54, 22.261], [6.361, 2.544, 20.875], [1.116, 9.543, 20.879], [6.061, 4.153, 17.316], [5.132, 2.408, 17.936], [6.042, 4.289, 22.693], [7.488, 2.167, 16.828], [8.89, 2.548, 20.681], [4.893, 6.041, 22.269], [2.228, 0.794, 21.161], [3.641, 2.55, 20.682], [8.956, 6.014, 18.593], [7.482, 7.792, 21.162], [3.186, 2.543, 18.392], [1.112, 6.042, 20.872], [2.672, 6.983, 14.411], [6.486, 4.257, 15.432], [7.707, 7.729, 19.051], [1.008, 6.405, 13.065], [8.848, 4.3, 22.639], [3.644, 9.54, 20.676], [1.111, 2.543, 20.871], [4.394, 10.47, 16.557], [1.562, 6.326, 17.084], [8.086, 6.394, 16.868], [1.846, 2.616, 16.949], [0.797, 2.562, 13.982], [2.67, 5.233, 12.41], [10.143, 9.542, 22.268], [3.508, 6.109, 18.3], [0.793, 7.79, 22.689], [0.787, 0.794, 22.69], [4.893, 2.543, 22.268], [10.326, 7.84, 18.45], [0.791, 4.29, 22.689], [7.608, 4.336, 18.864], [3.6, 7.793, 22.631], [3.479, 9.452, 18.32], [10.142, 2.543, 22.266], [8.577, 7.424, 15.071], [9.998, 3.504, 15.507], [6.196, 0.511, 17.461], [6.367, 9.541, 20.869], [8.89, 6.044, 20.68], [10.208, 8.087, 15.998], [3.722, 5.186, 14.585], [8.599, 9.135, 14.085], [5.554, 5.942, 18.22], [9.825, 6.219, 14.089], [6.467, 7.642, 15.372], [3.492, 8.864, 15.121], [9.012, 2.42, 18.46], [7.566, 5.905, 12.305], [8.06, 2.859, 14.94]]}, "structure_after_r2SCAN": {"cell_angstrom": [10.5, 10.5, 28.0], "elements": "Si Si O O Si O O Si O Si Si Si O O O O Si Si O O O O Si O O O O O Si O Si O O O O O Si O Si O Si O O O O O O O O O Si O Si Si Si Si O Si O O O O O Si Si O O O O O O Si O O O O O O Hf O O O O O Hf O O Hf O Hf O O Hf O O O Hf Hf O Hf Hf O O Hf O O O O Hf Hf O Hf Hf Hf O O O O Hf O O O O O O O Hf O Hf Hf O O Hf O O O O Hf Hf Hf O Hf O O O Tm O O O O Tm Tm O Tm", "tags": "1001111011100101110100101010010110101001110001111110100011100001001110101122122121122222211111211212222112122221212111122211111121222121212111221111111111", "positions_angstrom": [[6.552, 4.569, 12.09], [10.06, 7.42, 6.406], [2.42, 7.739, 7.544], [3.712, 7.964, 9.786], [0.728, 7.648, 16.778], [0.84, 3.443, 9.64], [6.527, 4.3, 10.511], [6.4, 3.985, 6.952], [5.411, 9.692, 10.514], [8.796, -0.022, 13.388], [6.401, 1.578, 12.279], [7.18, 6.887, 6.1], [9.618, 8.591, 7.458], [0.133, 5.352, 11.375], [2.889, 2.609, 8.468], [0.586, 9.529, 10.017], [10.448, 3.831, 10.931], [7.895, 4.437, 9.648], [6.654, 5.325, 6.01], [0.152, 2.901, 12.257], [2.307, 5.9, 5.749], [6.117, 7.909, 5.369], [3.929, 5.407, 11.479], [0.992, 3.598, 6.943], [4.055, 4.596, 10.087], [8.722, 7.001, 5.54], [8.997, 8.005, 11.156], [6.251, 1.048, 8.516], [8.091, 9.01, 7.823], [5.011, 4.698, 12.581], [3.432, 8.661, 8.394], [9.638, 1.051, 14.27], [9.62, 10.356, 11.987], [0.709, 1.144, 8.39], [8.95, 3.469, 10.353], [4.889, 4.062, 7.522], [7.901, 6.882, 10.941], [2.571, 5.163, 8.223], [4.986, 8.916, 5.994], [0.772, 8.156, 12.304], [1.634, 0.158, 9.461], [2.389, 1.405, 13.355], [0.806, 8.001, 5.502], [0.138, 6.085, 7.167], [6.625, 2.439, 6.371], [4.065, 7.436, 16.706], [7.064, 1.141, 10.892], [6.487, 7.462, 10.428], [6.99, 3.107, 12.701], [8.442, 5.943, 9.764], [5.028, 8.085, 10.718], [2.778, 10.134, 8.387], [10.284, 8.999, 11.351], [1.266, 2.675, 8.277], [3.678, 4.028, 8.589], [6.469, 0.862, 6.891], [4.465, 6.945, 11.76], [3.314, 0.604, 12.276], [2.506, 0.664, 10.796], [7.447, 4.266, 8.152], [7.717, 10.283, 6.835], [4.834, 8.659, 7.6], [3.55, 8.438, 5.307], [6.592, 0.075, 9.783], [1.484, 5.181, 6.997], [7.299, 7.582, 7.585], [7.29, 0.81, 13.431], [7.794, 9.594, 9.301], [4.798, 1.466, 12.264], [5.354, 0.035, 5.967], [3.642, 9.649, 12.864], [2.321, 7.546, 5.93], [5.358, 9.148, 18.148], [2.29, 4.088, 18.583], [3.434, 4.043, 22.269], [5.879, 7.538, 22.317], [7.414, 0.472, 18.693], [6.199, 5.786, 20.505], [7.316, 0.538, 20.785], [3.789, 4.358, 16.508], [3.478, 5.783, 20.308], [7.478, 9.298, 16.639], [2.46, 7.537, 18.739], [8.733, 9.285, 20.308], [7.317, 4.037, 20.791], [8.687, 7.538, 22.266], [3.433, 0.539, 22.26], [2.068, 7.535, 20.786], [5.874, 0.533, 22.31], [0.966, 4.127, 16.518], [2.5, 0.479, 18.629], [10.043, 4.215, 17.95], [8.85, 9.339, 18.186], [1.854, 8.814, 16.519], [8.681, 0.54, 22.261], [1.64, 4.192, 14.503], [6.151, 7.495, 17.008], [9.981, 5.786, 21.894], [9.943, 0.365, 17.91], [2.068, 4.037, 20.791], [4.732, 9.284, 21.888], [6.198, 2.288, 20.502], [0.953, 9.286, 20.507], [5.928, 3.879, 17.05], [5.004, 2.111, 17.628], [5.878, 4.033, 22.32], [7.347, 1.969, 16.525], [8.726, 2.291, 20.308], [4.73, 5.784, 21.896], [2.064, 0.538, 20.789], [3.477, 2.294, 20.31], [8.833, 5.803, 18.251], [7.319, 7.535, 20.79], [3.06, 2.265, 18.009], [0.949, 5.785, 20.499], [2.557, 6.849, 14.24], [6.376, 4.104, 15.199], [7.561, 7.496, 18.695], [0.91, 6.291, 12.984], [8.685, 4.043, 22.266], [3.481, 9.283, 20.304], [0.948, 2.286, 20.499], [4.276, 10.249, 16.221], [1.454, 6.137, 16.767], [7.967, 6.212, 16.527], [1.786, 2.316, 16.497], [0.797, 2.355, 13.997], [2.598, 5.148, 12.283], [9.98, 9.285, 21.896], [3.397, 5.875, 18.015], [0.629, 7.534, 22.316], [0.624, 0.538, 22.318], [4.73, 2.286, 21.895], [10.202, 7.593, 18.119], [0.628, 4.034, 22.316], [7.475, 4.093, 18.508], [3.437, 7.537, 22.259], [3.349, 9.215, 18.003], [9.979, 2.286, 21.893], [8.42, 7.273, 14.785], [9.93, 3.3, 15.46], [6.093, 0.271, 17.095], [6.204, 9.284, 20.497], [8.727, 5.788, 20.308], [10.08, 7.95, 15.69], [3.619, 5.048, 14.434], [8.418, 9.013, 13.829], [5.427, 5.695, 17.909], [9.686, 6.027, 13.918], [6.27, 7.443, 15.034], [3.455, 8.701, 14.824], [8.915, 2.192, 18.103], [7.477, 5.91, 12.28], [8.033, 2.752, 14.719]]}, "notes_on_the_results": {"known_limit": "Where our DFT code holds a lanthanide's 4f shell in the core, it uses pslibrary's PAW files with an added f projector. That projector was set by agreement with VASP, so a repeat in VASP isn't wholly independent. "}, "run_times": ["melt and quench of 2 cells with the learned potential PET-MAD, 64 runs (154 atoms): 1,906 to 5,126 s each on 4 vCPUs (AMD EPYC, Intel Xeon).", "r²SCAN relaxation in our DFT code, 128 runs (154 atoms): 114 to 823 s each on 16 vCPUs (AMD EPYC, Intel Xeon).", "HSE06 single point in our DFT code, 4 runs (154 atoms): 477 to 564 s each on 16 vCPUs (AMD EPYC)."]}